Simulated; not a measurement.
{"formula": "Ca2Fe2P2N", "space_group": "C2/m", "property": "magnetic ordering temperature, exchange couplings and magnons", "method": {"name": "r²SCAN linear response, with a classical Monte Carlo", "program": "The DFT code and UppASD 6.0.2", "known_error": "On insulators it came within a fifth of the measured ordering temperature for 10 of 16 in our first test, but within a quarter for only 3 of 11 in a second, where it gave 0.5 to 5 times the measured one."}, "notes": ["These values belong to the calculated collinear order, which may well not be the real one, and another order would have others.", "The spins are turned slightly, with all the electrons free to relax, and the energy is mapped on E = −Σ J e·e over pairs of unit vectors, so a positive J favours parallel spins.", "The response is on a k-mesh of 60 points, with 292 empty bands and a smearing of 0.05 eV.", "The model leaves out anisotropy, which can hold a collinear order against a small gain.", "The Curie–Weiss temperature is much rougher than an ordering temperature, and can have the wrong sign where couplings compete.", "A coupling's neighbours are the number of such pairs that an atom of its first site has, on average.", "With the same couplings, quantum spins S would have mean-field and Curie–Weiss temperatures (S + 1)/S times as large as these classical ones.", "For Cr, Mn, Fe and Ni, r²SCAN's couplings are about 1.1 to 1.7 times too strong (judging by Alaei et al., arXiv:2504.15764). Classical spins order too low, which partly hides that in the temperature.", "The remaining notes are on the crystal's structure and ground state.", "r²SCAN's large moments can open a gap in a chalcogenide or pnictide of Fe, Co or Ni that is really a metal, as FeSe is, though a real gap may also be over twice as wide.", "r²SCAN can choose the wrong magnetic order, or give one to a crystal that really has none."], "caution": "Some of these results are doubtful; see the notes after them.", "values": {"neel_temperature_K": null, "mean_field_temperature_K": null, "curie_weiss_temperature_K": -1470, "model_keeps_the_order": false, "magnon_bandwidth_meV": null, "mean_spins_with_what_they_induce_μB": {"Fe": 3.12}, "chief_couplings": [{"pair": "Fe–Fe", "distance_Å": 2.76, "neighbours": 1, "spins": "opposed", "J_meV": -132.4}, {"pair": "Fe–Fe", "distance_Å": 2.76, "neighbours": 1, "spins": "parallel", "J_meV": 66.7}, {"pair": "Fe–Fe", "distance_Å": 3.68, "neighbours": 1, "spins": "opposed", "J_meV": -221.1}, {"pair": "Fe–Fe", "distance_Å": 3.72, "neighbours": 2, "spins": "opposed", "J_meV": -37.3}, {"pair": "Fe–Fe", "distance_Å": 5.23, "neighbours": 2, "spins": "parallel", "J_meV": 9.6}, {"pair": "Fe–Fe", "distance_Å": 5.95, "neighbours": 1, "spins": "opposed", "J_meV": -10.1}, {"pair": "Fe–Fe", "distance_Å": 5.95, "neighbours": 1, "spins": "parallel", "J_meV": 5.7}, {"pair": "Fe–Fe", "distance_Å": 6.13, "neighbours": 1, "spins": "opposed", "J_meV": -24.2}]}, "structure": {"cell": {"a": 10.926, "b": 3.725, "c": 6.708, "beta": 122.44}, "sites": [["Ca", "4i", 0.4452, 0, 0.7038], ["Fe", "4i", 0.1877, 0, 0.0712], ["P", "4i", 0.1837, 0, 0.7199], ["N", "2a", 0, 0, 0]], "relaxed_in": "r²SCAN", "starting_structure": "a calculated one from the Alexandria database"}, "ground_state": {"method": "r²SCAN", "program": "dft", "energy_above_hull_meV_per_atom": 0, "magnetic_order": "antiferromagnetic"}, "notes_on_the_results": {"notes": ["In this calculation it is an insulator, with a gap of 0.34 eV. That is judged on a k-mesh, between whose points so narrow a gap may close.", "All of one atom's couplings add up to: Fe +545 meV. In such a sum each counts as positive where it favours this order. The model fades them out between 7 and 14 Å, and each sum is of the faded ones, though the chief couplings are given whole. Pairs that the crystal's symmetry relates have different couplings in this order, which no Heisenberg model on a rigid lattice would give. One cause may be that the order strains the cell, so that the pairs' lengths differ from those listed by up to 0.02 Å. The couplings are therefore averaged for all but the magnons, and then add up to: Fe +340 meV. In the model, parallel spins lie 360 meV per spin above this order, with the structure held.", "Cooled in UppASD, the model ends in a spiral or canted state, 3.5 meV per spin below this order. That gain is 2.0% of the cooled state's energy. In that state the Fe–Fe pairs at 2.76 Å that are parallel in this order have a mean cosine of −0.20, and the Fe–Fe pairs at 2.76 Å that are opposed in this order have a mean cosine of −0.19.", "In a classical Monte Carlo (UppASD) the cooled state orders at 467 K, against 1340 K in mean field. Since that state isn't the collinear order that was calculated, neither of its temperatures is given as a value. Couplings from small turns may not hold so far from the calculated order, so they suggest only that turning some spins would lower it.", "The remaining notes are on the crystal's structure and ground state.", "In its magnetic order, a distortion shifts atoms by up to 0.04 Å, which is averaged out in the structure that is given."]}, "run_times": {"this_property": ["r²SCAN single point (28 atoms, 36 k-points, spin-polarised, light settings): 14 s on 16 vCPUs (AMD EPYC).", "r²SCAN single point with exchange couplings (28 atoms, 60 k-points, spin-polarised): 16 min on 16 vCPUs (AMD EPYC).", "UppASD, classical Heisenberg Monte Carlo temperature scan with the model's ground state and spin waves (8 spins and 784 couplings per cell, supercells of some thousands of spins): 36 s on 16 vCPUs (AMD EPYC).", "Together these used 4.5 vCPU-hours."]}}